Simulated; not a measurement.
{"formula": "Ta2PdSe4S2", "space_group": "C2/m", "property": "orbital make-up of the electronic states", "method": {"name": "r²SCAN+rVV10, with Löwdin's projections of the states", "program": "our DFT code", "known_error": "In our tests on 61 crystals, our DFT code and VASP agreed within 0.05 eV on a centre and 1 point on a share nine times in ten, but another choice of orbitals often changes a share by 10 to 60% of itself, and typically moves a centre by 0.1 eV, or by 0.3 for an early metal's d and 0.7 for a metal's p."}, "notes": ["Our DFT code projects the states on free atoms' orbitals, made orthogonal by Löwdin's method, and our own script averages over energy, so counts and shares are approximate.", "A shell's centre is the mean energy of the middle 80% of its filled states, over all its element's atoms, and its marks are the means around their 10% and 90% points. Its count includes its share of the bonds, so a formally empty shell has one too.", "Energies are from the Fermi level, and states are counted down to −12 eV, or −17 for Ta 5d, Se 4p and S 3p. A shell may have gaps between its marks, so its centre is a mean and needn't be a level. Weight in a distant band can pull a mark far out, and the centre too.", "Densities of states are of both spins, and are converged to about 5%, except beside narrow peaks and in dips. Those at the Fermi level are averaged over about 0.1 eV, so beside a steep edge they take in its tail.", "The rest of the states lies in shells that aren't named, such as most elements' outer s, or in no orbital, as between the atoms. Most metals' empty p shells aren't projected on, so their neighbours' counts and shares take in part of that weight.", "These states are calculated without spin–orbit coupling, which would split Se 4p and Ta 5d."], "values": {"filled_shells": {"Pd 4d": {"electrons_per_atom": 9.0, "centre_eV": -3.34, "lower_mark_eV": -5.3, "upper_mark_eV": -1.6}, "Ta 5d": {"electrons_per_atom": 3.7, "centre_eV": null, "lower_mark_eV": null, "upper_mark_eV": -1.5}, "Se 4p": {"electrons_per_atom": 4.3, "centre_eV": -3.41, "lower_mark_eV": -5.8, "upper_mark_eV": -1.4}, "S 3p": {"electrons_per_atom": 4.5, "centre_eV": -3.61, "lower_mark_eV": -6.0, "upper_mark_eV": -1.3}}, "states_at_the_fermi_level_per_eV_per_atom": 0.14, "mean_states_per_eV_per_atom_in_ranges_from_the_fermi_level": {"−1.5 to 0 eV": 0.35, "−0.3 to 0 eV": 0.07, "0 to 0.3 eV": 0.17, "0 to 1.5 eV": 0.35}, "shares_at_the_fermi_level_percent": {"Ta 5d": 53, "Se 4p": 22, "S 3p": 10, "Pd 4d": 5, "the rest": 9}, "states_at_the_fermi_level_per_eV_per_atom_of_its_element": {"Pd 4d": 0.066, "Ta 5d": 0.32, "Se 4p": 0.068, "S 3p": 0.064}}, "structure": {"cell": {"a": 12.493, "b": 3.362, "c": 10.347, "beta": 116.74}, "sites": [["Pd", "2a", 0, 0, 0], ["Ta", "4i", 0.3139, 0, 0.7001], ["Se", "4i", 0.0098, 0, 0.2428], ["Se", "4i", 0.2194, 0, 0.1288], ["S", "4i", 0.3328, 0, 0.4599]], "relaxed_in": "r²SCAN+rVV10", "starting_structure": "a calculated one from the Open Quantum Materials Database"}, "ground_state": {"method": "r²SCAN+rVV10", "program": "our DFT code", "energy_above_hull_meV_per_atom": 0, "magnetic_order": "none"}, "repeats": [{"of": "the analysis of the shells", "report": ["Where the record gives no value, any figure that this repeat has for it isn't a value either.", "Our own script projected VASP's r²SCAN+rVV10 states of our DFT code's structure on free atoms' orbitals, made orthogonal by Löwdin's method, so counts and shares are approximate.", "Filled states per atom, of the shells that this analysis covers, with their centre, and in brackets their mean energies around the 10% and the 90% mark: Pd 4d, 9.0 electrons at −3.33 eV (−5.30 to −1.64); Ta 5d, 3.7 electrons at −3.95 eV (−10.41 to −1.54); Se 4p, 4.3 electrons at −3.41 eV (−5.80 to −1.36); S 3p, 4.5 electrons at −3.61 eV (−5.96 to −1.32).", "Energies are from the Fermi level, and states are counted down to −12 eV, or −17 for Ta 5d, Se 4p and S 3p. A shell may have gaps between its marks, and a little weight in a distant band can pull either one far out."]}, {"of": "the analysis of the Fermi level", "report": ["Where the record gives no value, any figure that this repeat has for it isn't a value either.", "Our own script projected VASP's r²SCAN+rVV10 states of our DFT code's structure on free atoms' orbitals, made orthogonal by Löwdin's method, so counts and shares are approximate.", "States at the Fermi level, per eV and per atom of each element: Pd 4d 0.067, Ta 5d 0.319, Se 4p 0.068 and S 3p 0.064. So the states there are 5% Pd 4d, 52% Ta 5d, 22% Se 4p, 11% S 3p and 9% in other orbitals.", "All the states, of both spins, per eV and atom: 0.135 at the Fermi level. Below it they average 0.070 over 0.3 eV and 0.347 over 1.5 eV, and above it 0.174 and 0.353.", "Within 1.5 eV of the Fermi level, and averaged over about 0.1 eV, that density is highest (1.14) at the lower end of that range. It is lowest (0.066) at −0.15 eV."]}], "notes_on_the_results": {"notes": ["Part of Ta 5d lies far down, among the s bands, which pull its lower mark down to −10.4 eV, and can pull its centre too, which comes out at −3.95 eV, so neither is given as a value.", "Within 1.5 eV of the Fermi level the density of states, per eV and atom and averaged over about 0.1 eV, is highest (1.14) at the lower end of that range. Within 1.5 eV of the Fermi level it is lowest (0.066) at −0.15 eV."]}, "run_times": {"this_property": ["Our DFT code, r²SCAN+rVV10 single point with density of states (9 atoms, 11×11×11 k-mesh, 21×21×21 k-mesh for the density of states): 3.7 min on 16 vCPUs (AMD EPYC)."]}}